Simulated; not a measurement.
{"material": "NiSi₂ on AlGaN₂(0001)", "family": "contacts to nitride semiconductors", "design": {"semiconductor": "AlGaN2", "face": "(0001)", "contact": "NiSi2"}, "name": "NiSi₂ on AlGaN₂(0001)", "semiconductor": "AlGaN2", "semiconductor_face": "(0001)", "contact": "NiSi2", "contact_structure": "fluorite type", "contact_space_group": "Fm-3m", "spin": "none, so any magnetic order is left out", "terminating_element": null, "segregated_element": null, "method": "Periodic cells of alternating semiconductor and contact, each with two interfaces and its own orientation of the contact, which takes the strain. The learned potential PET-MAD chose each cell's endings and arrangement. Our DFT code then relaxed all but the semiconductor's middle in r²SCAN (PAW, 480 eV). A barrier joins r²SCAN's Fermi level to the bulk's HSE06 band edges through the electrostatic potential in that middle, with spin–orbit coupling in the valence edge. It is the named face's, and the interface energy is the mean of that face's and the opposite one's. The interface energy is against the bulk semiconductor and the strained contact, whose strain energy is the learned potential's, at the chemical potentials given, which are in the middle of any range that is left free, and against the pure element for any added atoms. That with no reservoir has each cell at the potentials that favour it least, of those that the two crystals allow with the difference between the two mixed elements held as given. A relaxation has settled once its forces are under 0.12 eV/Å and the next step promises under 0.03 eV, or once they are under 0.35 eV/Å and two steps have gained under 0.03 eV.", "check_against_measurements": {"summary": "This method failed its comparison with measurements on such contacts. Against published electron barriers of 13 contacts on GaN and AlN, it was 1.16 eV off (root mean square), though studies of n-type and p-type layers differ by more than that among themselves. Within one study, the difference between two contacts was 1.00 eV off, which is worse than the 0.42 eV of predicting none. AlGaN₂, BN, most compounds and interface energies are unchecked. That comparison came before the search was made to favour stoichiometric faces, and a rerun of most of its cases was still worse than predicting none. The calculated gaps of GaN and AlN are 3.15 and 5.61 eV, against a measured 3.43 (Liu et al., MRS Proceedings) and 6.02 (Physical Review B 82, 075208, 2010). So these values are this method's, and aren't known to be a real contact's.", "properties": {}}, "notes": ["across this face the ordered alloy is a stack of pure planes, and each face is tried with only three of its four endings, so which parent compound's layer the contact meets, and a surplus of up to a plane, needn't be a preference", "on this polar face the barrier is rough, as the potential's slope in the semiconductor's middle is followed in a straight line to the face", "every interface is clean and at 0 K; the search lets the outer 3 to 4 Å of each crystal mix, which for a reactive metal can take up most or all of the contact, as that may be only 11 Å thick", "the search is short and can miss the lowest arrangement, and the barriers have no image lowering or band bending", "the k-mesh is shifted to leave out the zone's centre, so states at a band's very edge aren't sampled; a negative barrier means that the Fermi level lies in the band, and its size is rough", "VASP supplied the band edges' small steps from the k-mesh to the true extrema, and the spin–orbit shift", "the two mixed elements' chemical potentials differ as the energies of formation of AlN and GaN do, or as nearly as the contact allows", "in choosing the cells, any more or less N than a stoichiometric face has was priced at whichever end of the semiconductor's range of chemical potentials favours it least", "AlGaN₂ is an ordered crystal, which stands for the alloy with equal parts", "the search could add or remove outer atoms, so the element that meets the contact needn't be the one that usually ends this face"], "electron_barrier_eV": 2.1, "hole_barrier_eV": 2.08, "hse06_band_gap_eV": 4.18, "interface_energy_J_per_m2": 1.3, "interface_energy_with_no_reservoir_J_per_m2": 1.5, "values_are": "means over the cells", "cells_without_a_result": 0, "barrier_standard_error_eV": 0.25, "barrier_standard_error_is": "from these cells' scatter", "chemical_potentials_against_the_elements_eV": {"Al": -2.6, "Ga": -0.65, "N": -0.65, "Ni": -0.53, "Si": -0.26}, "cells": [{"contact_face": "(100)", "contact_strains_percent": [1.2, -2.7], "area_angstrom2": 42.8, "formula": "Al20Ga25N45Ni16Si29", "electron_barrier_eV": 1.85, "hole_barrier_eV": 2.33, "interface_energy_J_per_m2": 1.43, "rough_electron_barrier_at_the_opposite_face_eV": -0.07, "k_mesh": [6, 4, 1], "largest_force_eV_per_angstrom": 0.027, "relaxation_settled": true, "thickest_mixed_layer_angstrom": 0.0, "contact_atoms": 45, "contact_atoms_over_3.6_angstrom_from_the_semiconductors": 27, "structure_from_the_learned_potential": {"lattice_angstrom": [[0.0, 5.448, 0.0], [-7.864, -2.724, 0.0], [1.443, 1.608, 36.635]], "species": ["Si", "Si", "Si", "Si", "Si", "Si", "Ni", "Ni", "Ni", "Ni", "Si", "Si", "Si", "Si", "Si", "N", "N", "N", "N", "N", "Ga", "Ga", "Ga", "Ga", "Ga", "N", "N", "N", "N", "N", "Al", "Al", "Al", "Al", "Al", "N", "N", "N", "N", "N", "Ga", "Ga", "Ga", "Ga", "Ga", "N", "N", "N", "N", "N", "Al", "Al", "Al", "Al", "Al", "N", "N", "N", "N", "N", "Ga", "Ga", "Ga", "Ga", "Ga", "N", "N", "N", "N", "N", "Al", "Al", "Al", "Al", "Al", "N", "N", "N", "N", "N", "Ga", "Ga", "Ga", "Ga", "Ga", "N", "N", "N", "N", "N", "Al", "Al", "Al", "Al", "Al", "N", "N", "N", "N", "N", "Ga", "Ga", "Ga", "Ga", "Ga", "Ni", "Ni", "Ni", "Si", "Si", "Si", "Si", "Si", "Si", "Ni", "Ni", "Ni", "Si", "Si", "Si", "Si", "Si", "Si", "Ni", "Ni", "Ni", "Si", "Si", "Si", "Si", "Si", "Si", "Ni", "Ni", "Ni"], "cartesian_positions_angstrom": [[-1.748, 2.667, -15.094], [-6.817, -0.006, -15.094], [-6.879, 2.802, -15.079], [-1.715, 0.099, -14.998], [-4.29, 0.005, -15.014], [-4.328, 2.718, -15.014], [-0.422, 4.068, -13.809], [-0.272, 1.501, -13.712], [-3.009, 4.068, -13.65], [-5.613, 1.34, -13.55], [-1.893, 2.457, -12.391], [-3.361, 0.434, -12.346], [-6.249, -0.431, -12.31], [-7.32, 2.704, -12.317], [-4.707, 3.031, -12.302], [-1.596, 2.702, -10.609], [-7.793, 2.69, -10.586], [-3.205, 0.06, -10.569], [-6.326, -0.048, -10.542], [-4.675, 2.759, -10.505], [-1.58, 4.543, -9.964], [-0.033, 1.795, -9.858], [-6.247, 1.777, -9.838], [-4.722, -0.89, -9.797], [-3.138, 1.842, -9.789], [-1.575, 4.542, -7.991], [-0.01, 1.812, -7.928], [-6.282, 1.806, -7.915], [-4.716, -0.904, -7.884], [-3.143, 1.821, -7.881], [-0.008, 5.441, -7.327], [-1.569, 2.737, -7.309], [-3.132, -0.003, -7.302], [-6.297, -0.006, -7.292], [-4.72, 2.723, -7.281], [-6.296, -0.001, -5.432], [-3.139, -0.002, -5.438], [-4.722, 2.724, -5.424], [-0.005, -0.002, -5.456], [-1.57, 2.731, -5.444], [-7.867, -0.911, -4.747], [-4.717, -0.905, -4.743], [-6.298, 1.817, -4.743], [-1.57, 4.541, -4.741], [-3.142, 1.818, -4.746], [-7.864, -0.908, -2.798], [-4.718, -0.908, -2.798], [-6.291, 1.816, -2.798], [-1.573, 4.54, -2.798], [-3.145, 1.816, -2.798], [-6.291, 0.0, -2.226], [-3.145, 0.0, -2.226], [-4.718, 2.724, -2.226], [0.0, 0.0, -2.226], [-1.573, 2.724, -2.226], [-6.291, 0.0, -0.334], [-3.145, 0.0, -0.334], [-4.718, 2.724, -0.334], [0.0, 0.0, -0.334], [-1.573, 2.724, -0.334], [-7.864, -0.908, 0.334], [-4.718, -0.908, 0.334], [-6.291, 1.816, 0.334], [-1.573, 4.54, 0.334], [-3.145, 1.816, 0.334], [-7.864, -0.908, 2.3], [-4.718, -0.908, 2.3], [-6.291, 1.816, 2.3], [-1.573, 4.54, 2.3], [-3.145, 1.816, 2.3], [-6.291, 0.0, 2.872], [-3.145, 0.0, 2.872], [-4.718, 2.724, 2.872], [0.0, 0.0, 2.872], [-1.573, 2.724, 2.872], [-6.289, 0.004, 4.774], [-3.155, -0.001, 4.778], [-4.721, 2.726, 4.774], [0.007, -0.001, 4.778], [-1.573, 2.723, 4.768], [-7.861, -0.903, 5.412], [-4.728, -0.911, 5.429], [-6.283, 1.814, 5.429], [-1.574, 4.541, 5.407], [-3.148, 1.821, 5.413], [-1.571, 4.544, 7.38], [0.002, 1.824, 7.388], [-3.148, 1.824, 7.389], [-4.737, -0.915, 7.428], [-6.269, 1.808, 7.429], [0.006, 0.008, 7.912], [-3.15, 0.007, 7.912], [-1.572, 2.727, 7.928], [-6.311, -0.005, 7.979], [-4.696, 2.721, 7.981], [-3.169, -0.002, 9.797], [0.015, -0.0, 9.798], [-1.572, 2.728, 9.823], [-6.344, -0.02, 9.954], [-4.669, 2.706, 9.958], [-1.579, 4.518, 10.461], [-6.307, 1.866, 10.497], [-4.708, -0.858, 10.504], [-3.017, 1.731, 10.595], [-0.126, 1.735, 10.599], [-6.654, 0.248, 12.206], [-4.32, 2.97, 12.206], [-1.553, 0.343, 12.43], [-2.886, 4.313, 13.377], [-0.215, 4.322, 13.386], [-2.931, 1.693, 13.442], [-0.173, 1.688, 13.447], [-5.467, -1.104, 13.508], [-5.497, 1.611, 13.511], [-1.547, 2.995, 14.838], [-4.163, 0.247, 14.884], [-6.79, 2.974, 14.881], [-0.238, 4.34, 16.167], [-5.484, 1.61, 16.187], [-5.481, -1.105, 16.189], [-2.846, 4.342, 16.171], [-2.846, 1.618, 16.167], [-0.237, 1.626, 16.17], [-1.527, 0.255, 17.534], [-6.798, 0.259, 17.558], [-4.172, 2.975, 17.527], [-0.238, 1.613, 18.894], [-5.474, -1.105, 18.879], [-5.473, 1.625, 18.888], [-2.85, 1.612, 18.844], [-2.849, 4.334, 18.845], [-0.238, 4.349, 18.895], [-1.592, 2.964, 20.191], [-6.782, 2.997, 20.244], [-4.119, 0.249, 20.163]]}, "structure_relaxed_in_r2scan": {"lattice_angstrom": [[0.0, 5.448, 0.0], [-7.864, -2.724, 0.0], [1.4, 1.646, 36.756]], "species": ["Si", "Si", "Si", "Si", "Si", "Si", "Ni", "Ni", "Ni", "Ni", "Si", "Si", "Si", "Si", "Si", "N", "N", "N", "N", "N", "Ga", "Ga", "Ga", "Ga", "Ga", "N", "N", "N", "N", "N", "Al", "Al", "Al", "Al", "Al", "N", "N", "N", "N", "N", "Ga", "Ga", "Ga", "Ga", "Ga", "N", "N", "N", "N", "N", "Al", "Al", "Al", "Al", "Al", "N", "N", "N", "N", "N", "Ga", "Ga", "Ga", "Ga", "Ga", "N", "N", "N", "N", "N", "Al", "Al", "Al", "Al", "Al", "N", "N", "N", "N", "N", "Ga", "Ga", "Ga", "Ga", "Ga", "N", "N", "N", "N", "N", "Al", "Al", "Al", "Al", "Al", "N", "N", "N", "N", "N", "Ga", "Ga", "Ga", "Ga", "Ga", "Ni", "Ni", "Ni", "Si", "Si", "Si", "Si", "Si", "Si", "Ni", "Ni", "Ni", "Si", "Si", "Si", "Si", "Si", "Si", "Ni", "Ni", "Ni", "Si", "Si", "Si", "Si", "Si", "Si", "Ni", "Ni", "Ni"], "cartesian_positions_angstrom": [[-1.716, 2.702, -15.063], [-6.779, 0.021, -15.078], [-6.832, 2.83, -15.065], [-1.69, 0.113, -14.978], [-4.273, 0.017, -14.998], [-4.321, 2.743, -14.99], [-0.355, 4.123, -13.808], [-0.222, 1.548, -13.663], [-3.0, 4.057, -13.628], [-5.556, 1.335, -13.485], [-1.893, 2.442, -12.392], [-3.445, 0.446, -12.368], [-6.205, -0.461, -12.299], [-7.276, 2.736, -12.297], [-4.68, 3.046, -12.294], [-1.591, 2.705, -10.569], [-7.799, 2.698, -10.543], [-3.208, 0.062, -10.538], [-6.325, -0.049, -10.502], [-4.673, 2.759, -10.46], [-1.589, 4.548, -9.992], [-0.035, 1.8, -9.857], [-6.245, 1.778, -9.85], [-4.719, -0.89, -9.796], [-3.134, 1.839, -9.791], [-1.579, 4.543, -7.972], [-0.012, 1.813, -7.903], [-6.284, 1.806, -7.898], [-4.72, -0.903, -7.86], [-3.143, 1.822, -7.86], [-0.011, 5.44, -7.34], [-1.571, 2.741, -7.318], [-3.132, -0.002, -7.311], [-6.3, -0.004, -7.301], [-4.722, 2.723, -7.292], [-6.296, -0.001, -5.42], [-3.14, -0.002, -5.425], [-4.722, 2.722, -5.414], [-0.004, -0.002, -5.445], [-1.571, 2.732, -5.431], [-7.868, -0.912, -4.756], [-4.717, -0.906, -4.751], [-6.298, 1.816, -4.752], [-1.57, 4.541, -4.749], [-3.143, 1.817, -4.754], [-7.864, -0.908, -2.798], [-4.718, -0.908, -2.798], [-6.291, 1.816, -2.798], [-1.573, 4.54, -2.798], [-3.145, 1.816, -2.798], [-6.291, 0.0, -2.226], [-3.145, 0.0, -2.226], [-4.718, 2.724, -2.226], [0.0, 0.0, -2.226], [-1.573, 2.724, -2.226], [-6.291, 0.0, -0.334], [-3.145, 0.0, -0.334], [-4.718, 2.724, -0.334], [0.0, 0.0, -0.334], [-1.573, 2.724, -0.334], [-7.864, -0.908, 0.334], [-4.718, -0.908, 0.334], [-6.291, 1.816, 0.334], [-1.573, 4.54, 0.334], [-3.145, 1.816, 0.334], [-7.864, -0.908, 2.3], [-4.718, -0.908, 2.3], [-6.291, 1.816, 2.3], [-1.573, 4.54, 2.3], [-3.145, 1.816, 2.3], [-6.291, 0.0, 2.872], [-3.145, 0.0, 2.872], [-4.718, 2.724, 2.872], [0.0, 0.0, 2.872], [-1.573, 2.724, 2.872], [-6.289, -0.004, 4.756], [-3.148, -0.005, 4.759], [-4.718, 2.72, 4.756], [0.004, -0.005, 4.759], [-1.572, 2.721, 4.754], [-7.863, -0.911, 5.429], [-4.722, -0.916, 5.436], [-6.285, 1.809, 5.436], [-1.572, 4.536, 5.43], [-3.145, 1.814, 5.429], [-1.571, 4.537, 7.382], [-0.002, 1.811, 7.377], [-3.141, 1.812, 7.379], [-4.727, -0.924, 7.394], [-6.278, 1.8, 7.394], [0.01, -0.005, 7.959], [-3.152, -0.005, 7.958], [-1.57, 2.719, 7.969], [-6.302, -0.016, 7.984], [-4.704, 2.708, 7.987], [-3.176, -0.015, 9.831], [0.034, -0.016, 9.832], [-1.568, 2.72, 9.85], [-6.314, -0.045, 9.886], [-4.69, 2.68, 9.892], [-1.572, 4.519, 10.538], [-6.284, 1.809, 10.574], [-4.723, -0.912, 10.569], [-3.073, 1.757, 10.614], [-0.062, 1.759, 10.621], [-6.752, 0.322, 12.428], [-4.236, 3.038, 12.41], [-1.553, 0.399, 12.476], [-2.872, 4.419, 13.54], [-0.243, 4.427, 13.563], [-2.898, 1.719, 13.596], [-0.218, 1.716, 13.604], [-5.472, -1.043, 13.616], [-5.501, 1.682, 13.62], [-1.556, 3.072, 14.966], [-4.179, 0.315, 14.997], [-6.794, 3.049, 15.003], [-0.246, 4.415, 16.297], [-5.494, 1.675, 16.311], [-5.49, -1.036, 16.317], [-2.855, 4.42, 16.298], [-2.858, 1.686, 16.285], [-0.246, 1.698, 16.301], [-1.531, 0.335, 17.658], [-6.818, 0.332, 17.689], [-4.172, 3.043, 17.642], [-0.255, 1.68, 19.046], [-5.489, -1.051, 18.996], [-5.482, 1.7, 19.011], [-2.864, 1.674, 18.974], [-2.853, 4.401, 18.965], [-0.265, 4.416, 19.038], [-1.619, 3.023, 20.352], [-6.792, 3.059, 20.365], [-4.142, 0.306, 20.274]]}}, {"contact_face": "(111)", "contact_strains_percent": [-4.6, -4.6], "area_angstrom2": 34.3, "formula": "Al16Ga20N36Ni14Si24", "electron_barrier_eV": 2.35, "hole_barrier_eV": 1.83, "interface_energy_J_per_m2": 1.16, "rough_electron_barrier_at_the_opposite_face_eV": 1.3, "k_mesh": [6, 6, 1], "largest_force_eV_per_angstrom": 0.099, "relaxation_settled": true, "thickest_mixed_layer_angstrom": 0.0, "contact_atoms": 38, "contact_atoms_over_3.6_angstrom_from_the_semiconductors": 27, "structure_from_the_learned_potential": {"lattice_angstrom": [[6.291, 0.0, 0.0], [-3.145, 5.448, 0.0], [1.064, -0.01, 37.225]], "species": ["Si", "Si", "Si", "Si", "Si", "Si", "Ni", "Ni", "Ni", "Si", "Si", "Si", "Ni", "N", "N", "N", "N", "Ga", "Ga", "Ga", "Ga", "N", "N", "N", "N", "Al", "Al", "Al", "Al", "N", "N", "N", "N", "Ga", "Ga", "Ga", "Ga", "N", "N", "N", "N", "Al", "Al", "Al", "Al", "N", "N", "N", "N", "Ga", "Ga", "Ga", "Ga", "N", "N", "N", "N", "Al", "Al", "Al", "Al", "N", "N", "N", "N", "Ga", "Ga", "Ga", "Ga", "N", "N", "N", "N", "Al", "Al", "Al", "Al", "N", "N", "N", "N", "Ga", "Ga", "Ga", "Ga", "Ni", "Si", "Si", "Si", "Ni", "Ni", "Ni", "Si", "Si", "Si", "Si", "Si", "Si", "Ni", "Ni", "Ni", "Si", "Si", "Si", "Si", "Si", "Si", "Ni", "Ni", "Ni"], "cartesian_positions_angstrom": [[2.628, 0.902, -15.791], [-0.536, 2.73, -15.791], [2.622, 4.554, -15.791], [1.574, 2.725, -14.491], [-1.574, 4.545, -14.26], [4.721, 0.913, -14.239], [2.611, 0.927, -13.512], [-0.503, 2.734, -13.513], [2.612, 4.522, -13.513], [0.426, 0.714, -12.346], [3.888, 2.739, -12.345], [0.404, 4.721, -12.347], [1.572, 2.723, -12.242], [4.535, 2.72, -10.608], [0.091, 0.159, -10.608], [0.093, 5.287, -10.609], [1.575, 2.723, -10.317], [-1.573, 4.538, -9.901], [-0.072, 1.928, -9.835], [3.086, 1.694, -9.836], [1.706, 4.547, -9.835], [-1.572, 4.539, -7.948], [-0.036, 1.837, -7.896], [3.146, 1.773, -7.897], [1.61, 4.56, -7.896], [1.573, 2.723, -7.333], [4.694, 2.722, -7.302], [0.013, 5.427, -7.301], [0.012, 0.021, -7.301], [0.008, 0.007, -5.43], [-1.584, 2.729, -5.43], [3.145, -0.01, -5.43], [1.572, 2.725, -5.448], [1.579, 4.538, -4.753], [3.138, 1.812, -4.753], [-1.574, 4.541, -4.743], [-0.001, 1.825, -4.753], [1.573, 4.54, -2.798], [3.145, 1.816, -2.798], [-1.573, 4.54, -2.798], [0.0, 1.816, -2.798], [0.0, 0.0, -2.226], [-1.573, 2.724, -2.226], [3.145, 0.0, -2.226], [1.573, 2.724, -2.226], [0.0, 0.0, -0.334], [-1.573, 2.724, -0.334], [3.145, 0.0, -0.334], [1.573, 2.724, -0.334], [1.573, 4.54, 0.334], [3.145, 1.816, 0.334], [-1.573, 4.54, 0.334], [0.0, 1.816, 0.334], [1.573, 4.54, 2.3], [3.145, 1.816, 2.3], [-1.573, 4.54, 2.3], [0.0, 1.816, 2.3], [0.0, 0.0, 2.872], [-1.573, 2.724, 2.872], [3.145, 0.0, 2.872], [1.573, 2.724, 2.872], [0.002, -0.002, 4.769], [-1.573, 2.725, 4.766], [3.147, 0.005, 4.769], [1.568, 2.725, 4.769], [1.572, 4.541, 5.428], [3.144, 1.823, 5.428], [-1.568, 4.54, 5.427], [-0.004, 1.814, 5.428], [3.141, 1.832, 7.396], [1.573, 4.541, 7.397], [-1.556, 4.536, 7.395], [-0.012, 1.804, 7.398], [1.553, 2.722, 7.956], [4.718, 2.725, 7.97], [3.158, 5.432, 7.956], [3.153, 0.019, 7.956], [1.503, 2.718, 9.853], [3.17, 0.062, 9.853], [4.716, 2.724, 9.896], [-3.108, 5.394, 9.853], [-0.027, 1.755, 10.548], [1.57, 4.541, 10.534], [3.103, 1.87, 10.547], [-1.509, 4.549, 10.548], [1.582, 4.541, 12.913], [-0.644, 4.535, 12.961], [2.696, 2.612, 12.966], [5.84, 1.025, 12.966], [0.545, 2.738, 14.154], [3.664, 4.543, 14.152], [3.685, 0.896, 14.151], [4.729, 2.725, 14.841], [1.583, 0.908, 14.849], [1.582, 4.542, 15.12], [0.528, 2.706, 16.419], [3.7, 4.537, 16.418], [3.67, 0.925, 16.417], [1.581, 4.543, 17.384], [1.581, 0.903, 17.314], [4.733, 2.722, 17.31], [5.783, 0.914, 18.182], [2.638, 2.714, 18.155], [-0.522, 4.538, 18.18], [1.584, 4.543, 19.686], [1.583, 0.896, 19.661], [4.741, 2.719, 19.66], [5.783, 0.907, 20.533], [2.637, 2.714, 20.457], [-0.515, 4.535, 20.529]]}, "structure_relaxed_in_r2scan": {"lattice_angstrom": [[6.291, 0.0, 0.0], [-3.145, 5.448, 0.0], [1.059, 0.004, 37.125]], "species": ["Si", "Si", "Si", "Si", "Si", "Si", "Ni", "Ni", "Ni", "Si", "Si", "Si", "Ni", "N", "N", "N", "N", "Ga", "Ga", "Ga", "Ga", "N", "N", "N", "N", "Al", "Al", "Al", "Al", "N", "N", "N", "N", "Ga", "Ga", "Ga", "Ga", "N", "N", "N", "N", "Al", "Al", "Al", "Al", "N", "N", "N", "N", "Ga", "Ga", "Ga", "Ga", "N", "N", "N", "N", "Al", "Al", "Al", "Al", "N", "N", "N", "N", "Ga", "Ga", "Ga", "Ga", "N", "N", "N", "N", "Al", "Al", "Al", "Al", "N", "N", "N", "N", "Ga", "Ga", "Ga", "Ga", "Ni", "Si", "Si", "Si", "Ni", "Ni", "Ni", "Si", "Si", "Si", "Si", "Si", "Si", "Ni", "Ni", "Ni", "Si", "Si", "Si", "Si", "Si", "Si", "Ni", "Ni", "Ni"], "cartesian_positions_angstrom": [[2.625, 0.908, -15.763], [-0.522, 2.727, -15.764], [2.617, 4.544, -15.762], [1.57, 2.718, -14.444], [-1.578, 4.533, -14.198], [4.712, 0.905, -14.185], [2.599, 0.927, -13.493], [-0.498, 2.721, -13.494], [2.604, 4.514, -13.494], [0.433, 0.722, -12.358], [3.874, 2.742, -12.358], [0.411, 4.714, -12.356], [1.571, 2.724, -12.195], [4.531, 2.724, -10.596], [0.092, 0.164, -10.596], [0.097, 5.289, -10.594], [1.572, 2.724, -10.248], [-1.572, 4.542, -9.904], [-0.081, 1.933, -9.84], [3.085, 1.69, -9.84], [1.714, 4.551, -9.84], [-1.573, 4.541, -7.932], [-0.041, 1.835, -7.877], [3.149, 1.772, -7.877], [1.61, 4.566, -7.877], [1.573, 2.724, -7.356], [4.693, 2.722, -7.304], [0.015, 5.428, -7.304], [0.011, 0.024, -7.304], [0.01, 0.007, -5.418], [-1.584, 2.73, -5.418], [3.146, -0.012, -5.418], [1.573, 2.724, -5.446], [1.581, 4.535, -4.761], [3.137, 1.812, -4.761], [-1.573, 4.54, -4.747], [0.0, 1.826, -4.761], [1.573, 4.54, -2.798], [3.145, 1.816, -2.798], [-1.573, 4.54, -2.798], [0.0, 1.816, -2.798], [0.0, 0.0, -2.226], [-1.573, 2.724, -2.226], [3.145, 0.0, -2.226], [1.573, 2.724, -2.226], [0.0, 0.0, -0.334], [-1.573, 2.724, -0.334], [3.145, 0.0, -0.334], [1.573, 2.724, -0.334], [1.573, 4.54, 0.334], [3.145, 1.816, 0.334], [-1.573, 4.54, 0.334], [0.0, 1.816, 0.334], [1.573, 4.54, 2.3], [3.145, 1.816, 2.3], [-1.573, 4.54, 2.3], [0.0, 1.816, 2.3], [0.0, 0.0, 2.872], [-1.573, 2.724, 2.872], [3.145, 0.0, 2.872], [1.573, 2.724, 2.872], [0.003, -0.006, 4.761], [-1.572, 2.722, 4.758], [3.148, 0.003, 4.761], [1.568, 2.722, 4.761], [1.573, 4.539, 5.436], [3.144, 1.821, 5.434], [-1.566, 4.536, 5.434], [-0.005, 1.81, 5.434], [3.14, 1.83, 7.387], [1.574, 4.537, 7.391], [-1.554, 4.532, 7.388], [-0.012, 1.799, 7.388], [1.552, 2.717, 7.971], [4.718, 2.72, 7.99], [3.161, 5.427, 7.973], [3.153, 0.018, 7.972], [1.499, 2.71, 9.852], [3.174, 0.065, 9.852], [4.718, 2.718, 9.896], [-3.097, 5.384, 9.855], [-0.026, 1.746, 10.572], [1.573, 4.536, 10.537], [3.101, 1.867, 10.58], [-1.5, 4.543, 10.581], [1.582, 4.548, 12.87], [-0.647, 4.541, 12.965], [2.686, 2.611, 12.96], [5.845, 1.022, 12.975], [0.55, 2.75, 14.096], [3.653, 4.547, 14.103], [3.698, 0.899, 14.1], [4.734, 2.736, 14.79], [1.587, 0.914, 14.793], [1.583, 4.55, 15.079], [0.532, 2.714, 16.371], [3.685, 4.537, 16.376], [3.67, 0.922, 16.373], [1.576, 4.55, 17.344], [1.578, 0.904, 17.244], [4.737, 2.725, 17.242], [5.783, 0.92, 18.129], [2.638, 2.718, 18.086], [-0.527, 4.544, 18.13], [1.577, 4.549, 19.637], [1.578, 0.904, 19.602], [4.734, 2.727, 19.6], [5.78, 0.919, 20.468], [2.636, 2.721, 20.376], [-0.522, 4.543, 20.469]]}}], "notes_on_the_results": {"notes": ["the search could add or remove atoms at the chemical potentials given, as if from a reservoir, and the interface energy includes what that gained; had the two crystals been their only source, with pure elements left over or the alloy's proportions shifted, the same cells would give 1.50 J/m², or less if those elements reacted in turn"]}, "run_times": ["structure search with the learned potential PET-MAD, 2 runs (110 to 135 atoms): 440 to 668 s each on 16 vCPUs (Intel Xeon).", "r²SCAN relaxation in our DFT code, 2 runs (110 to 135 atoms): 312 to 481 s each on 16 vCPUs (Intel Xeon).", "r²SCAN single point in our DFT code (135 atoms): 681 s on 16 vCPUs (AMD EPYC).", "r²SCAN single point in our DFT code (110 atoms): 206 s on 16 vCPUs (Intel Xeon)."]}